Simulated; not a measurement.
{"material": "amorphous SiO₂/largely crystalline HfO₂ with an oxide layer of 50% Al and 50% B", "family": "dipole layers between amorphous silica and largely crystalline hafnia", "design": {"dopant": "Al", "codopant": "B", "share": 50}, "added_cations_1e14_per_cm2": {"Al": 3.63, "B": 3.63}, "method": "Learned potentials made this structure. NEP89 quenched the two films, and PET-MAD relaxed them, and then, with every mass set to 25 u, melted the middle of the stack at 5000 K, held it at 3200 K for 4.5 ps, cooled it to 1400 K in 9 ps and then to 100 K, and relaxed it. r²SCAN at 500 eV (PAW, Γ point, dipole correction) then relaxed it for up to 12 steps, towards 0.12 eV/Å. Atoms tagged 0 stayed where the potentials put them, and those tagged 2 moved as one body. The undoped stacks' and crystalline oxides' values were calculated beforehand in the DFT code, with the same PAW files. A threshold shift is the vacuum step of a blank, which is the same stack with a layer of HfO₂, less this stack's.", "check_against_measurements": "This method missed its check: for six elements, differences between mean shifts were 0.32 V off, where 0.25 was allowed and predicting no change gives 0.44. That supports a large change's direction, and not its size. The other quantities are unchecked. Measured with Al alone, in other stacks: +40 mV for each 10¹⁴/cm² (Suarez-Segovia et al., IEEE Electron Device Letters), and +0.12 V for 0.56 nm of its oxide (Zheng et al., IEEE Transactions on Electron Devices, 2022). No measured shift was compared for B.", "limits": "There is no silicon channel, gate metal or fixed charge, and the layer was put at the interface by hand. The potentials have no explicit long-range electrostatics. PET-MAD's energies favour large dipoles more than r²SCAN's do, so it probably exaggerates differences between layers. The slab's free faces can set its gap. The melt's height is fixed by an assumed volume for each oxide, which the added thickness mostly repeats.", "note": "This is one small glass. Its step scatters from glass to glass by 0.6 to 1.2 V, depending on the layer, so only the mean of many is a prediction. A state's shares are as the DFT code divides it among the atoms, and another division would give other shares.", "zero_of_the_shifts": "The blank only adds HfO₂ to HfO₂, which should shift nothing, yet its vacuum step lies 0.26 ± 0.05 V from that of the stack with no layer, for an unknown cause. So the zero of these shifts is unsure by about that much, and those from the blank were mostly more negative than the measured ones.", "threshold_shift_of_all_cells_V": {"mean": 0.003, "standard_error": 0.094, "cells": 128, "mean_from_the_stack_with_no_layer": 0.268}, "r2SCAN": {"vacuum_step_hafnia_less_silica_eV": -0.653, "slab_gap_eV": 3.896, "highest_filled_state_shares": {"Si": 0.0, "O": 0.93, "Hf": 0.07, "B": 0.0, "Al": 0.0}, "lowest_empty_state_shares": {"Si": 0.01, "O": 0.41, "Hf": 0.57, "B": 0.02, "Al": 0.01}, "threshold_shift_V": -1.188, "largest_force_left_eV_per_angstrom": 0.041, "dopants": {"Al": {"effective_coordination_number": 3.99, "oxygen_bond_angstrom": 1.778, "share_of_its_oxygens_on_Si": 0.36, "share_of_its_oxygens_on_Hf": 0.57}, "B": {"effective_coordination_number": 2.93, "oxygen_bond_angstrom": 1.374, "share_of_its_oxygens_on_Si": 0.17, "share_of_its_oxygens_on_Hf": 0.67}}, "Si_O_Si_bridges": 44, "oxygens_on_one_Si": 8, "O_O_bonds": 0}, "structure_from_the_learned_potentials": {"cell_angstrom": [10.5, 10.5, 29.0], "elements": "Si O O O O Si Si O O O Si O Si O O Si Si O Si Si O O O O O O O Si O O Si O O O O O O O Si O Si Si O O Si O Si O O O O Si O O O O Si O O O Si O O Si O O Si O O Si Si Si O O O O Hf O O Hf Hf O O O O O Hf O O O O O Hf O O O Hf O O O O O O Hf O O Hf Hf Hf O O O O O Hf O O Hf Hf Hf O O Hf O O Hf O O O O Hf Hf O O Hf O Hf O Hf Hf O Hf Hf O O B O B O O Al Al O O O B Al O O O Al O B O", "tags": "11111010010010001101010101001101001111001001101010010010000111100101101111211121121112111212112221221111212212122111111222222121212211222212222211111111111111111111", "positions_angstrom": [[7.831, 3.236, 14.264], [6.904, 8.115, 12.588], [2.074, 7.911, 11.92], [8.61, 9.29, 14.371], [8.313, 4.249, 13.091], [1.683, 9.349, 6.1], [9.146, 6.99, 9.798], [3.358, 4.165, 8.696], [4.925, 0.256, 5.858], [9.002, 8.553, 10.351], [9.61, 0.079, 6.284], [5.833, 0.377, 8.324], [3.138, 1.58, 11.502], [0.012, 7.313, 8.976], [5.95, 8.423, 5.528], [5.747, 9.278, 8.594], [8.315, 2.07, 10.207], [0.252, 4.531, 12.498], [7.364, 8.308, 6.372], [6.062, 1.652, 12.247], [2.105, 6.207, 7.943], [0.653, 3.833, 15.296], [8.967, 1.576, 6.106], [0.142, 9.633, 12.151], [4.511, 8.769, 7.649], [6.019, 8.996, 10.135], [7.072, 8.589, 7.956], [4.584, 9.181, 6.055], [9.013, 0.671, 10.649], [2.655, 0.106, 11.884], [1.116, 0.447, 8.405], [4.495, 2.038, 12.27], [8.209, 4.13, 6.797], [3.106, 8.949, 5.377], [8.117, 6.949, 14.792], [1.939, 2.622, 11.805], [6.84, 2.131, 10.906], [6.165, 0.036, 12.346], [8.014, 2.541, 7.028], [8.266, 6.064, 8.697], [7.392, 8.202, 14.112], [0.682, 6.831, 7.572], [0.907, 7.991, 6.494], [1.908, 9.544, 14.109], [5.899, 9.075, 11.73], [1.533, 2.036, 8.39], [9.976, 9.857, 10.682], [8.243, 2.182, 8.6], [1.871, 4.985, 10.601], [2.145, 10.183, 7.412], [6.48, 2.259, 6.621], [1.725, 9.409, 12.511], [10.131, 0.107, 7.842], [10.202, 5.732, 6.916], [6.72, 2.278, 13.575], [7.892, 6.78, 6.203], [8.597, 5.654, 7.147], [3.987, 2.076, 7.43], [8.492, 9.428, 5.965], [9.109, 6.017, 11.111], [1.737, 4.207, 12.027], [3.519, 6.774, 9.905], [9.139, 3.365, 10.742], [5.31, 1.259, 7.062], [0.48, 10.253, 5.406], [3.524, 1.745, 9.939], [3.064, 2.584, 8.628], [0.866, 10.237, 9.847], [4.405, 8.581, 11.923], [2.675, 5.5, 9.263], [3.531, 7.288, 11.467], [9.287, 4.561, 11.834], [3.239, 4.726, 15.938], [6.698, 0.196, 15.826], [1.888, 9.296, 21.809], [2.672, 4.469, 13.395], [2.184, 6.86, 16.153], [0.009, 2.817, 19.841], [8.887, 9.296, 21.808], [3.272, 4.151, 18.051], [1.786, 6.8, 19.578], [3.638, 8.97, 23.622], [3.741, 5.468, 19.695], [2.279, 0.297, 17.914], [0.349, 5.181, 19.925], [1.884, 1.324, 21.608], [10.416, 2.797, 16.685], [1.688, 2.844, 17.764], [3.35, 2.918, 19.787], [5.387, 4.044, 21.808], [6.866, 5.498, 19.953], [8.888, 4.048, 21.811], [5.465, 6.619, 19.467], [2.013, 8.724, 16.942], [3.637, 1.277, 23.562], [0.136, 6.529, 23.572], [3.639, 10.409, 22.091], [3.318, 8.105, 19.656], [7.138, 6.528, 23.567], [1.888, 4.048, 21.806], [4.935, 3.155, 17.844], [6.04, 8.588, 19.086], [3.617, 0.317, 19.958], [1.904, 1.572, 19.525], [0.14, 3.718, 23.621], [7.488, 10.396, 19.878], [5.387, 7.824, 23.198], [0.136, 10.411, 22.092], [5.209, 2.025, 19.456], [7.136, 3.718, 23.623], [9.711, 4.077, 18.056], [0.136, 8.972, 23.621], [8.885, 1.324, 21.611], [7.082, 2.614, 19.704], [8.684, 0.324, 15.809], [5.633, 0.249, 18.439], [0.386, 0.678, 16.103], [8.737, 1.676, 19.578], [0.394, 9.626, 18.009], [8.887, 7.824, 23.198], [8.888, 6.575, 21.614], [3.639, 6.528, 23.57], [5.387, 2.572, 23.197], [5.385, 1.323, 21.611], [0.137, 1.278, 23.564], [3.888, 9.376, 18.286], [7.136, 8.969, 23.622], [2.786, 1.92, 14.966], [5.385, 6.571, 21.614], [6.266, 5.9, 16.776], [8.887, 2.573, 23.197], [1.886, 7.825, 23.202], [0.162, 0.252, 19.722], [4.336, 7.482, 17.378], [0.138, 5.163, 22.099], [5.388, 9.294, 21.806], [3.638, 5.162, 22.096], [7.138, 1.277, 23.568], [2.356, 0.184, 15.644], [7.138, 5.16, 22.096], [1.886, 6.575, 21.617], [1.888, 2.573, 23.194], [7.139, 10.411, 22.094], [3.637, 3.719, 23.622], [3.68, 7.06, 14.822], [6.46, 5.114, 15.683], [4.184, 6.055, 12.224], [6.467, 9.878, 19.137], [5.662, 5.536, 14.598], [6.035, 8.534, 15.125], [9.496, 7.853, 15.416], [5.172, 7.027, 15.897], [9.374, 9.03, 16.769], [8.909, 2.208, 14.985], [1.92, 5.827, 17.836], [10.352, 4.099, 19.259], [4.051, 5.602, 13.866], [0.395, 8.062, 19.107], [8.956, 1.237, 17.616], [0.478, 7.051, 15.289], [2.323, 3.584, 14.947], [7.302, 4.061, 15.551], [5.67, 9.854, 15.7], [4.38, 10.005, 16.105]]}, "structure_after_r2SCAN": {"cell_angstrom": [10.5, 10.5, 29.0], "elements": "Si O O O O Si Si O O O Si O Si O O Si Si O Si Si O O O O O O O Si O O Si O O O O O O O Si O Si Si O O Si O Si O O O O Si O O O O Si O O O Si O O Si O O Si O O Si Si Si O O O O Hf O O Hf Hf O O O O O Hf O O O O O Hf O O O Hf O O O O O O Hf O O Hf Hf Hf O O O O O Hf O O Hf Hf Hf O O Hf O O Hf O O O O Hf Hf O O Hf O Hf O Hf Hf O Hf Hf O O B O B O O Al Al O O O B Al O O O Al O B O", "tags": "11111010010010001101010101001101001111001001101010010010000111100101101111211121121112111212112221221111212212122111111222222121212211222212222211111111111111111111", "positions_angstrom": [[7.67, 3.262, 14.234], [6.73, 8.048, 12.562], [1.956, 7.913, 11.863], [8.376, 9.242, 14.312], [8.212, 4.291, 13.102], [1.683, 9.349, 6.1], [9.13, 7.0, 9.79], [3.358, 4.165, 8.696], [4.925, 0.256, 5.858], [8.957, 8.57, 10.298], [9.61, 0.079, 6.284], [5.833, 0.377, 8.324], [3.041, 1.552, 11.469], [0.012, 7.313, 8.976], [5.95, 8.423, 5.528], [5.747, 9.278, 8.594], [8.229, 2.069, 10.204], [0.156, 4.5, 12.443], [7.364, 8.308, 6.372], [5.946, 1.636, 12.205], [2.105, 6.207, 7.943], [0.435, 3.783, 15.228], [8.967, 1.576, 6.106], [0.038, 9.649, 12.134], [4.511, 8.769, 7.649], [5.969, 8.982, 10.133], [7.072, 8.589, 7.956], [4.584, 9.181, 6.055], [8.956, 0.688, 10.642], [2.554, 0.093, 11.879], [1.116, 0.447, 8.405], [4.38, 2.021, 12.253], [8.209, 4.13, 6.797], [3.106, 8.949, 5.377], [7.896, 6.892, 14.771], [1.823, 2.591, 11.691], [6.73, 2.081, 10.855], [6.062, 0.021, 12.34], [8.014, 2.541, 7.028], [8.266, 6.064, 8.697], [7.166, 8.141, 14.098], [0.682, 6.831, 7.572], [0.907, 7.991, 6.494], [1.775, 9.493, 14.085], [5.786, 9.064, 11.717], [1.533, 2.036, 8.39], [9.916, 9.876, 10.653], [8.243, 2.182, 8.6], [1.812, 4.981, 10.562], [2.145, 10.183, 7.412], [6.48, 2.259, 6.621], [1.612, 9.397, 12.489], [10.131, 0.107, 7.842], [10.202, 5.732, 6.916], [6.578, 2.321, 13.509], [7.892, 6.78, 6.203], [8.597, 5.654, 7.147], [3.987, 2.076, 7.43], [8.492, 9.428, 5.965], [9.049, 6.047, 11.116], [1.631, 4.167, 11.962], [3.5, 6.772, 9.904], [8.996, 3.386, 10.753], [5.31, 1.259, 7.062], [0.48, 10.253, 5.406], [3.502, 1.702, 9.921], [3.064, 2.584, 8.628], [0.829, 10.244, 9.845], [4.284, 8.599, 11.889], [2.675, 5.5, 9.263], [3.424, 7.293, 11.461], [9.176, 4.582, 11.832], [2.982, 4.702, 15.903], [6.432, 0.155, 15.736], [1.504, 9.284, 21.751], [2.534, 4.388, 13.348], [1.948, 6.829, 16.116], [-0.342, 2.802, 19.77], [8.502, 9.284, 21.75], [2.943, 4.124, 18.03], [1.415, 6.759, 19.519], [3.254, 8.957, 23.564], [3.373, 5.439, 19.667], [1.956, 0.284, 17.858], [-0.036, 5.168, 19.852], [1.499, 1.311, 21.55], [10.148, 2.761, 16.601], [1.382, 2.805, 17.713], [3.01, 2.892, 19.749], [5.003, 4.032, 21.75], [6.482, 5.482, 19.896], [8.504, 4.035, 21.753], [5.09, 6.611, 19.431], [1.741, 8.694, 16.92], [3.252, 1.264, 23.504], [-0.248, 6.517, 23.514], [3.254, 10.396, 22.033], [2.962, 8.059, 19.605], [6.753, 6.515, 23.509], [1.504, 4.035, 21.748], [4.619, 3.158, 17.816], [5.653, 8.593, 19.017], [3.248, 0.276, 19.911], [1.562, 1.549, 19.482], [-0.244, 3.706, 23.563], [7.124, 10.371, 19.816], [5.002, 7.811, 23.14], [-0.248, 10.398, 22.034], [4.885, 2.024, 19.42], [6.752, 3.706, 23.565], [9.403, 4.047, 17.948], [-0.248, 8.959, 23.563], [8.5, 1.312, 21.553], [6.762, 2.588, 19.631], [8.429, 0.281, 15.737], [5.266, 0.259, 18.388], [0.126, 0.634, 15.999], [8.406, 1.637, 19.514], [0.084, 9.61, 17.956], [8.502, 7.812, 23.14], [8.504, 6.563, 21.556], [3.254, 6.515, 23.512], [5.002, 2.56, 23.139], [5.0, 1.31, 21.553], [-0.248, 1.265, 23.506], [3.541, 9.33, 18.254], [6.751, 8.957, 23.564], [2.572, 1.883, 14.928], [5.0, 6.558, 21.556], [6.073, 5.905, 16.751], [8.503, 2.56, 23.139], [1.502, 7.812, 23.144], [-0.176, 0.23, 19.674], [4.015, 7.379, 17.34], [-0.247, 5.15, 22.041], [5.004, 9.282, 21.748], [3.254, 5.149, 22.038], [6.754, 1.264, 23.51], [2.108, 0.166, 15.619], [6.753, 5.147, 22.038], [1.502, 6.563, 21.559], [1.503, 2.56, 23.136], [6.754, 10.398, 22.036], [3.253, 3.706, 23.564], [3.446, 7.016, 14.781], [6.271, 5.108, 15.674], [4.026, 6.054, 12.239], [6.095, 9.88, 19.076], [5.441, 5.481, 14.597], [5.801, 8.47, 15.094], [9.271, 7.805, 15.368], [4.919, 6.974, 15.882], [9.109, 8.986, 16.693], [8.695, 2.184, 14.948], [1.592, 5.791, 17.777], [9.996, 4.077, 19.174], [3.847, 5.552, 13.862], [0.055, 8.041, 19.034], [8.707, 1.128, 17.564], [0.259, 7.027, 15.22], [2.106, 3.543, 14.906], [7.132, 4.065, 15.528], [5.413, 9.797, 15.651], [4.125, 9.92, 16.067]]}, "run_times": ["melt and quench of 2 cells with the learned potential PET-MAD, 64 runs (164 atoms): 2,103 to 6,297 s each on 4 vCPUs (AMD EPYC, Intel Xeon).", "r²SCAN relaxation, 128 runs (164 atoms): 118 to 925 s each on 16 vCPUs (AMD EPYC, Intel Xeon).", "HSE06 single point, 4 runs (164 atoms): 369 to 558 s each on 16 vCPUs (AMD EPYC)."]}